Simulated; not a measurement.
{"formula": "Au5Sb", "space_group": "C2/m", "property": "band gap", "method": {"name": "HSE06, without phonons or spin–orbit coupling, but for the values that name the coupling", "program": "dft", "known_error": "In our tests HSE06 closed several narrow gaps, of up to 0.3 eV, and an optical one of 0.75 eV. A zero can also be false where the real crystal has a lower symmetry."}, "caution": "The crystal's structure or ground state is in some doubt; see the notes after the results.", "values": {"band_gap_eV": 0.0, "band_gap_with_spin_orbit_eV": 0.0}, "structure": {"cell": {"a": 9.436, "b": 4.033, "c": 6.256, "beta": 108.52}, "sites": [["Au", "2a", 0, 0, 0], ["Au", "4i", 0.3329, 0, 0.1554], ["Au", "4i", 0.3294, 0, 0.674], ["Sb", "2c", 0, 0, 0.5]], "relaxed_in": "r²SCAN", "starting_structure": "a calculated one from the Alexandria database"}, "ground_state": {"method": "r²SCAN", "program": "dft", "energy_above_hull_meV_per_atom": 91, "band_gap_eV": 0.0, "band_gap_with_spin_orbit_eV": 0.0, "magnetic_order": "none"}, "notes_on_the_results": {"notes": ["When HSE06 is made self-consistent with spin–orbit coupling, there is still no gap.", "The remaining notes are on the crystal's structure and ground state.", "Another structure of this formula, one from Alexandria in space group P-62m, lies 8 meV per atom below the crystal."]}, "run_times": {"this_property": ["HSE06 single point with band energies (6 atoms, 162 k-points, bands at 12 k-points): 34 s on 16 vCPUs (Intel Xeon).", "r²SCAN+SOC single point with band energies (6 atoms, 240 k-points, with a search for the band edges over many further k-points): 28 s on 16 vCPUs (Intel Xeon).", "HSE06+SOC single point with band energies (6 atoms, 162 k-points, bands at 5 k-points): 3.9 min on 16 vCPUs (Intel Xeon).", "Together these used 79 vCPU-minutes."]}}